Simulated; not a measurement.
{"formula": "CuZnGaSe3", "space_group": "Cm", "property": "effective masses", "method": {"name": "r²SCAN without spin–orbit coupling or phonons, as the bare bands' conductivity masses, averaged over each edge's carriers at 300 K", "program": "The DFT code and BoltzTraP2 26.3.1"}, "notes": ["A carrier's mass is the harmonic mean over directions.", "The distance to the next band is the least at one k-point, among the states within 0.1 eV of the edge.", "Values are capped at 50 mₑ. A heavier mass is only rough, and the interpolation's noise can make it far too light.", "The remaining notes are on the crystal's structure and ground state.", "r²SCAN puts Cu's and Ag's filled d levels too high, so such a compound's gap is typically 0.6 to 1.1 eV too narrow, and can close."], "caution": "Some of these results are doubtful; see the notes after them.", "values": {"electron_mass_mₑ": 0.1, "electron_masses_by_direction_mₑ": {"along b": 0.091, "at 2° from c": 0.11, "at 2° from the normal to the bc plane": 0.12}, "electron_density_of_states_mass_mₑ": 0.096, "effective_density_of_conduction_states_at_300_K_per_cm3": 7.4e+17, "conduction_bottom_at": "Γ", "distance_to_the_next_conduction_band_eV": 1.85, "hole_mass_mₑ": 0.62, "hole_masses_by_direction_mₑ": {"along b": 0.24, "along c": 1.3, "normal to the bc plane": "over 50"}, "hole_density_of_states_mass_mₑ": 2.0, "effective_density_of_valence_states_at_300_K_per_cm3": 7.3e+19, "valence_top_at": "Γ", "distance_to_the_next_valence_band_eV": 0.26}, "structure": {"cell": {"a": 13.153, "b": 3.971, "c": 5.63, "beta": 115.33}, "sites": [["Cu", "2a", 0, 0, 0], ["Zn", "2a", 0.3359, 0, 0.3425], ["Ga", "2a", 0.6635, 0, 0.6841], ["Se", "2a", 0.1636, 0, 0.4214], ["Se", "2a", 0.4996, 0, 0.7633], ["Se", "2a", 0.8347, 0, 0.086]], "relaxed_in": "r²SCAN", "starting_structure": "a calculated one from the Materials Project"}, "ground_state": {"method": "r²SCAN", "program": "dft", "energy_above_hull_meV_per_atom": 15, "magnetic_order": "none"}, "notes_on_the_results": {"notes": ["Holes, whose edge lies at Γ: 0.24 mₑ along b, 1.33 along c and 72 normal to the bc plane, with a harmonic mean of 0.62. Their density-of-states mass, with all bands and valleys, is 2.04 mₑ. At the edge's own wavevector, the next band lies 0.33 eV lower. Among the states within 0.1 eV of the edge, that vertical distance falls to about 0.26 eV.", "The gap of these bands, 0.43 eV, is well under HSE06's with spin–orbit coupling, 1.19, so a light band's mass is probably too light."], "on_the_method": {"known_error": "These bands' gap is far from HSE06's, which our tests don't cover, and a light band's mass can then be off by a factor of two or more."}}, "run_times": {"this_property": ["r²SCAN single point with band energies (6 atoms, 160 k-points, bands at 112 k-points): 18 s on 4 vCPUs (AMD EPYC).", "r²SCAN single point with band energies, 4 runs (6 atoms, 160 k-points): from 9 s (bands at 252 k-points) to 21 s (bands at 320 k-points) on 16 vCPUs, summing to 52 s.", "BoltzTraP2, band interpolation and Boltzmann transport (6 atoms, 4 bands, 581 irreducible k-points): 5 s on 4 vCPUs (AMD EPYC).", "Together these used 15 vCPU-minutes."]}}